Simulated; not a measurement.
{"formula": "Li7FeO5F", "space_group": "P1", "property": "effective masses", "method": {"name": "r²SCAN+U without spin–orbit coupling or phonons, as the bare bands' conductivity masses, averaged over each edge's carriers at 300 K", "program": "The DFT code and BoltzTraP2 26.3.1"}, "notes": ["A carrier's mass is the harmonic mean over directions.", "The distance to the next band is the least at one k-point, among the states within 0.1 eV of the edge.", "A density-of-states mass is that of one band with both spins which would hold as many carriers.", "The moments are held in their order, which a real crystal may have lost at 300 K. Another order, even of nearly the same energy, can halve or double a heavy mass.", "Values are capped at 50 mₑ. A heavier mass is only rough, and the interpolation's noise can make it far too light.", "These masses can depend strongly on the U, and with the same U two codes differed by a quarter in one of our tests. Real carriers in such a crystal may hop as small polarons, which are left out.", "Coordinates of k are in the reciprocal axes of the conventional cell.", "The remaining notes are on the crystal's structure and ground state.", "In our tests on oxides, the gap in r²SCAN with a U missed measured ones by 0.5 eV on average, and was about as often too wide as too narrow.", "r²SCAN+U can choose the wrong magnetic order, or give one to a crystal that really has none."], "caution": "Some of these results are doubtful; see the notes after them.", "structure": {"cell": {"a": 5.405, "b": 5.415, "c": 10.705, "alpha": 86.67, "beta": 86.72, "gamma": 61.58}, "sites": [["Li", "1a", 0, 0, 0], ["Li", "1a", -0.0126, 0.3184, 0.6628], ["Li", "1a", 0.0356, 0.9684, 0.5151], ["Li", "1a", 0.0673, 0.5905, 0.1508], ["Li", "1a", 0.2982, 0.9559, 0.7959], ["Li", "1a", 0.3285, 0.6193, 0.665], ["Li", "1a", 0.37, 0.9434, 0.164], ["Li", "1a", 0.6254, 0.3402, 0.1673], ["Li", "1a", 0.6442, 0.0593, 0.6525], ["Li", "1a", 0.6736, 0.6685, 0.4992], ["Li", "1a", 0.6985, 0.6385, 0.016], ["Li", "1a", 0.7212, 0.9033, 0.2924], ["Li", "1a", 0.9399, 0.7119, 0.7983], ["Li", "1a", 0.9607, 0.3091, 0.3011], ["Fe", "1a", 0.3519, 0.3269, 0.4213], ["Fe", "1a", 0.3605, 0.313, 0.9214], ["O", "1a", 0.0215, 0.3451, 0.4741], ["O", "1a", 0.0098, 0.9672, 0.6996], ["O", "1a", 0.0563, 0.636, 0.9685], ["O", "1a", 0.2899, 0.321, 0.7556], ["O", "1a", 0.3484, 0.2585, 0.2558], ["O", "1a", 0.3622, 0.6031, 0.4935], ["O", "1a", 0.3711, 0.9837, 0.9698], ["O", "1a", 0.6395, 0.3163, 0.9948], ["O", "1a", 0.6769, 0.0207, 0.4636], ["O", "1a", 0.716, 0.6207, 0.2015], ["F", "1a", 0.6481, 0.6905, 0.7016], ["F", "1a", 0.9969, 0.9811, 0.2]], "relaxed_in": "r²SCAN+U (U = 2.5 eV on Fe)", "starting_structure": "a calculated one from the Materials Project"}, "values": {"electron_mass_mₑ": 14, "electron_masses_by_direction_mₑ": {"at 4° from b": 8.4, "at 4° from the normal to the bc plane": 10, "normal to the ab plane": "over 50"}, "electron_density_of_states_mass_mₑ": 8.7, "effective_density_of_conduction_states_at_300_K_per_cm3": 6.5e+20, "conduction_bottom_at": "zone-boundary point k = (0, 0.5, 0.5)", "distance_to_the_next_conduction_band_of_its_spin_eV": 1.79, "distance_to_the_conduction_bottom_of_the_other_spin_eV": 0.01, "hole_mass_mₑ": 7.3, "hole_masses_by_direction_mₑ": {"at 3° from the normal to the bc plane": 4.4, "at 4° from b": 6.4, "at 3° from the normal to the ab plane": 40}, "hole_density_of_states_mass_mₑ": 5.2, "effective_density_of_valence_states_at_300_K_per_cm3": 3e+20, "valence_top_at": "Γ", "distance_to_the_next_valence_band_of_its_spin_eV": 0.03, "distance_to_the_valence_top_of_the_other_spin_eV": 0.02}, "ground_state": {"method": "r²SCAN+U", "program": "dft", "energy_above_hull_meV_per_atom": 68, "magnetic_order": "ferrimagnetic", "kind_of_order_is_decided_in_this_method": false}, "notes_on_the_results": {"notes": ["Electrons, whose edge lies at the zone-boundary point k = (0, 0.5, 0.5): 8.42 mₑ at 4° from b, 10.5 at 4° from the normal to the bc plane and 300 normal to the ab plane, with a harmonic mean of 13.8. Their density-of-states mass, that of one band with both spins which would hold as many carriers as all their valleys do, is 8.73 mₑ. At the edge's own wavevector, the next band of its spin lies 1.89 eV higher. Among the states within 0.1 eV of the edge, that vertical distance falls to about 1.79 eV. The other spin's edge lies about 0.01 eV higher.", "The gap of these bands, 0.90 eV, is well under HSE06's, 2.19, but HSE06 can overstate the gaps of such compounds, so either may be the nearer.", "The remaining notes are on the crystal's structure and ground state.", "The magnetic order is undecided, since the lowest states are too close to rank with confidence. Its opposed Fe moments are equal, as in an antiferromagnet, and it counts as ferrimagnetic only because no symmetry relates their sites."], "on_the_method": {"known_error": "We have no test on magnets or on bands as narrow as its electrons' and holes', whose masses depend strongly on the functional and the U, and whose real carriers often hop as small polarons."}}, "run_times": {"this_property": ["r²SCAN+U single point with band energies, 4 runs (28 atoms, 168 k-points, spin-polarised): from 2.0 min (bands at 114 k-points) to 2.7 min (bands at 320 k-points) on 16 vCPUs (Intel Xeon), summing to 9.6 min.", "BoltzTraP2, band interpolation and Boltzmann transport (28 atoms, 11 bands, 380 irreducible k-points): 7 s on 4 vCPUs (AMD EPYC).", "Together these used 2.6 vCPU-hours."]}}